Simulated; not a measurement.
{"material": "amorphous Ti₀.₈Al₀.₂O₁.₃₈N₀.₃₅ on GaN", "family": "amorphous insulators on GaN and silicon carbide", "design": {"channel": "GaN", "host": "Ti", "guest": "Al", "share": 0.2, "nitrogen": 0.2}, "what": "one cell of amorphous Ti₀.₈Al₀.₂O₁.₃₈N₀.₃₅", "formula": "Al8Ti32N14O55", "method": "Quenched from the melt with the learned potential PET-MAD, which also gave the vibrations, and relaxed with its cell in r²SCAN (our DFT code). The gap with vibrations is from one snapshot, so its difference from the gap at rest is noisy. A gap is at Γ. It passes over one filled level for every 20 anions, and up to as many empty ones that are spread over fewer than ten atoms. The optical permittivity is from r²SCAN in VASP.", "check_against_measurements": {"summary": "Barriers for holes were compared with 18 photoemission values from three groups, mostly of simple oxides on GaN. A change of insulator within one group's values was 0.63 eV off, against 1.03 eV for predicting no change, but among the metal oxides alone it was hardly better than predicting no change. Barriers for electrons failed the same check (1.6 eV off, no better than no change), and oxynitrides, the interface's own dipole and the other properties are unchecked.", "properties": {"barrier for holes": {"bar": "missed, with an error in a change of 0.63 eV, where 0.5 was allowed and predicting no change gives 1.03", "least_change_taken_as_resolved": "0.65 eV"}}, "failed": {"barrier for electrons": "an error in a change of 1.63 eV, against a bar of 0.50 and 1.60 for predicting no change"}}, "known_limit": "Against 12 measured cases on GaN and SiC, ten of this method's conduction edges were within about 0.8 eV, as often high as low. MgO's was about 3 eV too low, and that of an oxide of Al and Ti 1.5 eV too high. So a change in the barrier for electrons between insulators was no better than predicting none.", "caveats": ["By our own rule, a cell is partly crystallised if its cations' strongest Bragg peak is over half a perfect crystal's. Glassy ones have 0.15 to 0.4 of it, and some lie between.", "The hybrid's gaps of these glasses can miss those of real films by about 2 eV either way. Silica's is 9.9 eV against a measured 8.9 (Afanas'ev and Stesmans, 2000), and MgO's barriers on GaN are 2.3 eV for holes and 0.1 for electrons, against a measured 1.2 and 2.8 (Supardan and colleagues, 2019)."], "quench_ps": 14.7, "partly_crystallised": false, "gap_ev": {"r2scan": 2.652, "hse06": 3.646, "dielectric_dependent_pbe0": 3.848, "dielectric_dependent_pbe0_with_vibrations": 3.501}, "cations": {"Al": {"anions_around": 4.625, "median_bond_angstrom": 1.807}, "Ti": {"anions_around": 5.5, "median_bond_angstrom": 1.962}}, "largest_force_left_ev_angstrom": 0.035, "structure_from_learned_potential": {"lattice_angstrom": [[10.98, 0.0, 0.0], [0.0, 10.98, 0.0], [0.0, 0.0, 10.98]], "sites_fractional": [["Ti", 0.5019, 0.0388, 0.8136], ["Al", 0.8599, 0.2986, 0.1091], ["Ti", 0.1507, 0.4022, 0.126], ["O", 0.7402, 0.2767, 0.7289], ["Ti", 0.6682, 0.4209, 0.8023], ["O", 0.6942, 0.6048, 0.3601], ["Ti", 0.7835, 0.0598, 0.1446], ["O", 0.7094, 0.7444, 0.8712], ["O", 0.6592, 0.0674, 0.8268], ["N", 0.8547, 0.0724, 0.6311], ["O", 0.186, 0.5883, 0.6011], ["Ti", 0.0102, 0.0912, 0.5561], ["O", 0.7952, 0.6451, 0.6369], ["N", 0.2066, 0.1972, 0.2125], ["O", 0.9314, 0.28, 0.8469], ["O", 0.2102, 0.1103, 0.4852], ["Ti", 0.1448, 0.0732, 0.8671], ["O", 0.2323, 0.8633, 0.6415], ["Al", 0.5007, 0.0584, 0.4894], ["Ti", 0.435, 0.4053, 0.1966], ["Al", 0.4529, 0.5321, 0.6874], ["Ti", 0.3259, 0.1894, 0.0742], ["N", 0.4499, 0.0934, 0.6545], ["O", 0.1007, 0.9472, 0.2444], ["O", 0.9874, 0.3789, 0.0485], ["N", 0.1573, 0.4914, 0.9634], ["O", 0.9849, 0.2699, 0.5929], ["Ti", 0.8459, 0.9006, 0.6239], ["Ti", 0.8611, 0.6624, 0.7844], ["O", 0.5161, 0.7924, 0.3185], ["N", 0.1238, 0.3944, 0.7693], ["Ti", 0.5739, 0.209, 0.3119], ["N", 0.2138, 0.2043, 0.9414], ["O", 0.3149, 0.6775, 0.4096], ["Ti", 0.4935, 0.9286, 0.1984], ["O", 0.2995, 0.9893, 0.8148], ["Ti", 0.0607, 0.1117, 0.248], ["O", 0.9579, 0.7089, 0.2859], ["Ti", 0.3143, 0.8134, 0.7741], ["O", 0.0412, 0.3768, 0.2727], ["Ti", 0.9868, 0.4307, 0.8794], ["Ti", 0.9439, 0.856, 0.3504], ["O", 0.9628, 0.0564, 0.8765], ["O", 0.5901, 0.3676, 0.9302], ["O", 0.528, 0.7867, 0.0939], ["N", 0.8138, 0.4332, 0.2063], ["Ti", 0.5972, 0.6745, 0.2174], ["Ti", 0.955, 0.5368, 0.2531], ["O", 0.6834, 0.8759, 0.6622], ["O", 0.0104, 0.5898, 0.7845], ["O", 0.8145, 0.8168, 0.4618], ["O", 0.627, 0.9844, 0.1079], ["Ti", 0.822, 0.1566, 0.846], ["O", 0.4128, 0.7083, 0.6728], ["O", 0.5323, 0.0318, 0.3274], ["O", 0.6298, 0.1589, 0.507], ["O", 0.0021, 0.9294, 0.503], ["O", 0.5139, 0.5485, 0.1646], ["O", 0.1114, 0.5636, 0.1738], ["N", 0.325, 0.3694, 0.063], ["O", 0.4013, 0.4807, 0.5419], ["O", 0.8027, 0.321, 0.465], ["Ti", 0.7383, 0.4354, 0.3537], ["O", 0.9206, 0.5075, 0.4154], ["O", 0.9951, 0.1677, 0.3918], ["Ti", 0.9903, 0.3476, 0.4382], ["Ti", 0.2614, 0.2476, 0.3828], ["Ti", 0.1414, 0.6608, 0.0221], ["N", 0.1276, 0.1055, 0.6937], ["O", 0.8229, 0.9245, 0.0166], ["O", 0.2418, 0.757, 0.1044], ["O", 0.4626, 0.1428, 0.9454], ["O", 0.8161, 0.499, 0.8589], ["O", 0.7364, 0.7116, 0.1292], ["Al", 0.7306, 0.6864, 0.4941], ["Ti", 0.432, 0.7645, 0.4767], ["Ti", 0.2662, 0.3755, 0.8823], ["Ti", 0.2624, 0.5253, 0.4748], ["O", 0.5876, 0.5806, 0.766], ["N", 0.4199, 0.2178, 0.4352], ["O", 0.5808, 0.7066, 0.5438], ["O", 0.3476, 0.9886, 0.1383], ["N", 0.9201, 0.8321, 0.7686], ["N", 0.4962, 0.2388, 0.1594], ["O", 0.2137, 0.7079, 0.8515], ["O", 0.5472, 0.3844, 0.6761], ["O", 0.3063, 0.4167, 0.302], ["Ti", 0.9602, 0.8854, 0.9264], ["Al", 0.7626, 0.2112, 0.5807], ["Al", 0.1738, 0.5679, 0.76], ["Ti", 0.5918, 0.7528, 0.728], ["N", 0.1662, 0.3636, 0.4847], ["O", 0.4045, 0.9261, 0.4987], ["O", 0.9929, 0.7292, 0.996], ["O", 0.3369, 0.5067, 0.7962], ["N", 0.7566, 0.1976, 0.0119], ["O", 0.9427, 0.1565, 0.1414], ["Ti", 0.4519, 0.2669, 0.6042], ["Al", 0.5883, 0.2267, 0.0103], ["O", 0.8575, 0.9604, 0.2601], ["O", 0.4909, 0.8605, 0.8235], ["Al", 0.205, 0.9083, 0.1247], ["Ti", 0.6833, 0.819, 0.019], ["Ti", 0.1518, 0.2863, 0.6474], ["Ti", 0.274, 0.0246, 0.6266], ["O", 0.1246, 0.943, 0.9856], ["O", 0.3178, 0.285, 0.7006], ["O", 0.5804, 0.3797, 0.3328], ["O", 0.7276, 0.1757, 0.253]]}, "structure_after_r2scan": {"lattice_angstrom": [[11.054, 0.125, -0.125], [0.125, 10.991, -0.045], [-0.125, -0.045, 10.791]], "sites_fractional": [["Ti", 0.5041, 0.0398, 0.8115], ["Al", 0.8699, 0.3038, 0.0752], ["Ti", 0.165, 0.4179, 0.1413], ["O", 0.7547, 0.2818, 0.7312], ["Ti", 0.6743, 0.4259, 0.8068], ["O", 0.6877, 0.6051, 0.3473], ["Ti", 0.7836, 0.0657, 0.1444], ["O", 0.7117, 0.7461, 0.8616], ["O", 0.6622, 0.0727, 0.8177], ["N", 0.8526, 0.073, 0.6213], ["O", 0.1849, 0.5835, 0.604], ["Ti", 0.0097, 0.0894, 0.5523], ["O", 0.7985, 0.6485, 0.6244], ["N", 0.2012, 0.1914, 0.2119], ["O", 0.9109, 0.2952, 0.9085], ["O", 0.2078, 0.1024, 0.4797], ["Ti", 0.1473, 0.0722, 0.8673], ["O", 0.2336, 0.8573, 0.6378], ["Al", 0.4961, 0.0559, 0.4932], ["Ti", 0.4353, 0.4034, 0.2061], ["Al", 0.4511, 0.5282, 0.693], ["Ti", 0.3249, 0.1843, 0.0838], ["N", 0.44, 0.0921, 0.655], ["O", 0.116, 0.9422, 0.2492], ["O", 0.9874, 0.4232, 0.0732], ["N", 0.1613, 0.4962, 0.9679], ["O", 0.9832, 0.2685, 0.596], ["Ti", 0.8431, 0.9024, 0.6151], ["Ti", 0.862, 0.6673, 0.7761], ["O", 0.5098, 0.7882, 0.3103], ["N", 0.1156, 0.3911, 0.7804], ["Ti", 0.5737, 0.2072, 0.3206], ["N", 0.2189, 0.2008, 0.9417], ["O", 0.3165, 0.6661, 0.4105], ["Ti", 0.4978, 0.9277, 0.1981], ["O", 0.2984, 0.9838, 0.8165], ["Ti", 0.0554, 0.1022, 0.2438], ["O", 0.9525, 0.7005, 0.2798], ["Ti", 0.3179, 0.8093, 0.7731], ["O", 0.0519, 0.3879, 0.2831], ["Ti", 0.9895, 0.4455, 0.8911], ["Ti", 0.9488, 0.8499, 0.3469], ["O", 0.9608, 0.0643, 0.8722], ["O", 0.6007, 0.3745, 0.9379], ["O", 0.5288, 0.7871, 0.0815], ["N", 0.8056, 0.4185, 0.1965], ["Ti", 0.591, 0.6708, 0.2045], ["Ti", 0.9523, 0.5285, 0.2376], ["O", 0.682, 0.8781, 0.6531], ["O", 0.0126, 0.593, 0.7879], ["O", 0.8104, 0.8208, 0.4478], ["O", 0.6343, 0.9751, 0.1163], ["Ti", 0.8149, 0.1572, 0.8488], ["O", 0.4159, 0.7012, 0.6697], ["O", 0.5314, 0.0282, 0.3326], ["O", 0.6176, 0.1653, 0.5174], ["O", 0.0021, 0.9259, 0.5024], ["O", 0.5046, 0.5446, 0.1584], ["O", 0.1248, 0.5763, 0.1847], ["N", 0.3263, 0.3668, 0.067], ["O", 0.3971, 0.4655, 0.5482], ["O", 0.8001, 0.3155, 0.462], ["Ti", 0.7395, 0.4346, 0.3455], ["O", 0.9047, 0.5028, 0.4051], ["O", 0.9981, 0.1721, 0.3876], ["Ti", 0.9835, 0.3469, 0.439], ["Ti", 0.2519, 0.2402, 0.3842], ["Ti", 0.1502, 0.666, 0.0296], ["N", 0.1276, 0.1022, 0.6908], ["O", 0.8214, 0.9249, 0.0112], ["O", 0.2574, 0.7609, 0.1049], ["O", 0.4655, 0.1464, 0.9405], ["O", 0.8183, 0.5116, 0.857], ["O", 0.7352, 0.704, 0.1219], ["Al", 0.7298, 0.6903, 0.4798], ["Ti", 0.4306, 0.7605, 0.4722], ["Ti", 0.2683, 0.3717, 0.8881], ["Ti", 0.2586, 0.5187, 0.4758], ["O", 0.5914, 0.5775, 0.7601], ["N", 0.4122, 0.2167, 0.4333], ["O", 0.5824, 0.7071, 0.5359], ["O", 0.3523, 0.9942, 0.1339], ["N", 0.9182, 0.8356, 0.765], ["N", 0.4941, 0.235, 0.1633], ["O", 0.2179, 0.7085, 0.8521], ["O", 0.5451, 0.374, 0.6896], ["O", 0.2966, 0.4168, 0.2999], ["Ti", 0.9602, 0.8915, 0.9262], ["Al", 0.7586, 0.212, 0.5794], ["Al", 0.175, 0.5672, 0.7659], ["Ti", 0.5953, 0.7538, 0.7199], ["N", 0.1635, 0.3583, 0.4913], ["O", 0.4046, 0.9224, 0.4988], ["O", 0.0035, 0.7394, 0.9995], ["O", 0.3358, 0.5033, 0.8004], ["N", 0.7457, 0.188, 0.0177], ["O", 0.944, 0.1647, 0.1341], ["Ti", 0.4446, 0.2712, 0.6056], ["Al", 0.5829, 0.2326, 0.013], ["O", 0.8868, 0.9693, 0.2535], ["O", 0.4944, 0.8622, 0.8158], ["Al", 0.2137, 0.9107, 0.1257], ["Ti", 0.6852, 0.8175, 0.016], ["Ti", 0.1479, 0.2854, 0.6536], ["Ti", 0.2733, 0.0186, 0.6243], ["O", 0.1235, 0.9504, 0.9908], ["O", 0.3136, 0.2845, 0.709], ["O", 0.5767, 0.3782, 0.3363], ["O", 0.7224, 0.1586, 0.2681]]}, "run_times": ["r²SCAN and HSE06 on the channel's crystal in our DFT code (4 atoms): 11 s on 16 vCPUs (Intel Xeon).", "melt, quench and vibrations of the glass with PET-MAD, 6 runs (109 atoms): 1,982 to 2,164 s each on 4 vCPUs (AMD EPYC).", "r²SCAN relaxation of the glass in our DFT code, 6 runs (109 atoms): 242 to 637 s each on 16 vCPUs (AMD EPYC).", "levels of the glass in our DFT code, once with HSE06 and twice with dielectric-dependent PBE0, 6 runs (109 atoms): 271 to 1,607 s each on 16 vCPUs (AMD EPYC, Intel Xeon).", "melt and quench of the insulator on the channel with PET-MAD, 10 runs (299 atoms): 1,176 to 2,366 s each on 16 vCPUs (AMD EPYC).", "r²SCAN relaxation of the stack in our DFT code, 10 runs (389 atoms): 447 to 1,039 s each on 16 vCPUs (AMD EPYC, Intel Xeon)."]}